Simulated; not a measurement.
{"formula": "BaMg2Zn2", "space_group": "C2/m", "property": "relaxed structure and formation energy", "method": {"name": "r²SCAN", "program": "dft", "known_error": "On alloys and other crystals with few anions or none in our tests, it missed measured formation enthalpies by 0.05 eV per atom and volumes by 1.5% on average. Its competing phases and elements may have used any of our builds. Put on one zero, their energies agreed within 0.13 meV per atom in nine of ten, but about one magnetic run in fifty ended in another state."}, "notes": ["A learned potential took the relaxation's first steps, and DFT finished it. No distortion of lower symmetry was looked for, except any that an order of spins or orbitals brings, so the crystal may be unstable against one.", "The hull is built from a list of measured and predicted phases of these elements, in the same method. Most of those were relaxed by a learned potential and then loosely by DFT, which in a few left the potential's cell as it was.", "The states at the Fermi level are averaged over about 0.1 eV.", "The formation energy is relative to bcc Ba, hcp Mg and hcp Zn."], "structure": {"cell": {"a": 11.985, "b": 4.414, "c": 5.311, "beta": 103.77}, "sites": [["Ba", "2a", 0, 0, 0], ["Mg", "4i", 0.3341, 0, 0.4221], ["Zn", "4i", 0.2661, 0, 0.8847]], "relaxed_in": "r²SCAN", "before_relaxation": {"source": "a calculated one from the Alexandria database", "space_group": "C2/m", "cell": {"a": 11.897, "b": 4.464, "c": 5.326, "beta": 104.02}, "sites": [["Ba", "2a", 0, 0, 0], ["Mg", "4i", 0.3422, 0, 0.4251], ["Zn", "4i", 0.2664, 0, 0.879]]}}, "values": {"formation_energy_eV_per_atom": -0.14, "energy_above_hull_meV_per_atom": 31, "cohesive_energy_eV_per_atom": 1.82, "band_gap_eV": 0.0, "states_at_fermi_level_per_eV_per_atom": 0.68, "unenhanced_sommerfeld_coefficient_mJ_per_K2_per_mol_of_atoms": 1.61, "density_g_per_cm3": 3.85, "volume_Å3_per_atom": 27.29, "magnetic_order": "none", "dimensions_of_bonding": 3, "is_polar": false, "nearest_neighbours_Å": {"Zn–Zn": 2.6, "Mg–Zn": 2.77, "Ba–Zn": 3.39}, "neighbours": {"Ba": "6 Zn (2 at 3.39 and 4 at 3.51 Å) and 10 Mg (4 at 3.92, 4 at 4.00 and 2 at 4.10 Å)", "Mg": "4 Zn (1 at 2.77, 1 at 2.78 and 2 at 2.83 Å), 2 Mg at 3.23 Å and 5 Ba (2 at 3.92, 2 at 4.00 and 1 at 4.10 Å) [1 more Mg at 3.86 Å]", "Zn": "2 Zn at 2.60 Å, 4 Mg (1 at 2.77, 1 at 2.78 and 2 at 2.83 Å) and 3 Ba (1 at 3.39 and 2 at 3.51 Å)"}, "lowest_mixture_of_other_formulas": [{"formula": "BaZn5", "space_group": "Cmcm", "share_of_atoms": 0.431, "formation_energy_eV_per_atom": -0.26, "structure_is_from": "the Materials Project"}, {"formula": "BaMg2", "space_group": "P6_3/mmc", "share_of_atoms": 0.323, "formation_energy_eV_per_atom": -0.097, "structure_is_from": "the Materials Project"}, {"formula": "BaMg9Zn2", "space_group": "I4_1/amd", "share_of_atoms": 0.246, "formation_energy_eV_per_atom": -0.113, "structure_is_from": "Alexandria"}], "energy_above_that_mixture_meV_per_atom": 31}, "notes_on_the_results": {"notes": ["Another structure of this formula, one from OQMD in space group I4/mmm, lies 7 meV per atom below the crystal. That structure has a formation energy of −0.147 eV per atom and 25.9 Å³ per atom, and is listed with 5 atoms in its primitive cell. On its own mesh of k-points, that structure's gap is zero in r²SCAN.", "No lower state came from starting with parallel spins."]}, "run_times": {"relaxation_and_ground_state": ["The learned potential PET-MAD, first guess at the structure, which DFT may not use (5 atoms): 9 s on 4 vCPUs (Intel Xeon).", "r²SCAN single point, 5 runs (5 atoms): from 8 s (240 k-points, light settings) to 20 s (750 k-points) on 4 vCPUs (Intel Xeon), summing to 76 s.", "r²SCAN relaxation, 2 runs (5 atoms): 13 s (315 k-points, 6 steps) and 15 s (750 k-points, 3 steps) on 16 vCPUs (Intel Xeon).", "r²SCAN single point with band energies (5 atoms, 360 k-points, bands at 465 k-points): 12 s on 16 vCPUs (Intel Xeon).", "Together these used 16 vCPU-minutes."]}}